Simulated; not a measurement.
{"formula": "PbGa2Cl6", "space_group": "C2/c", "property": "orbital make-up of the electronic states", "method": {"name": "r²SCAN+rVV10, with Löwdin's projections of the states", "program": "our DFT code", "known_error": "In our tests on 61 crystals, our DFT code and VASP agreed within 0.05 eV on a centre and 1 point on a share nine times in ten, but another choice of orbitals often changes a share by 10 to 60% of itself, and typically moves a centre by 0.1 eV, or by 0.3 for an early metal's d and 0.7 for a metal's p."}, "notes": ["Our DFT code projects the states on free atoms' orbitals, made orthogonal by Löwdin's method, and our own script averages over energy, so counts and shares are approximate.", "A shell's centre is the mean energy of the middle 80% of its filled states, over all its element's atoms, and its marks are the means around their 10% and 90% points. Its count includes its share of the bonds, so a formally empty shell has one too.", "Energies are from the valence-band top, and states are counted down to −17 eV. A shell may have gaps between its marks, so its centre is a mean and needn't be a level. Weight in a distant band can pull a mark far out, and the centre too.", "The shares of the highest filled and the lowest empty state are means over any states that are degenerate with them. Those within 0.3 eV can differ, since a flatter band nearby can outweigh that state.", "The rest of the states lies in shells that aren't named, such as most elements' outer s, or in no orbital, as between the atoms.", "These states are calculated without spin–orbit coupling, which would split Pb 6p.", "The remaining notes are on the crystal's structure and ground state.", "Without spin–orbit coupling, the gap in r²SCAN+rVV10 of a halide of Tl or Pb is typically about 10% too narrow."], "structure": {"cell": {"a": 13.679, "b": 12.009, "c": 6.421, "beta": 99.31}, "sites": [["Pb", "4e", 0, 0.0904, 0.25], ["Ga", "8f", 0.089, 0.4293, 0.2609], ["Cl", "8f", 0.1183, 0.0747, 0.6566], ["Cl", "8f", 0.164, 0.4245, 0.6121], ["Cl", "8f", 0.1469, 0.2851, 0.1205]], "relaxed_in": "r²SCAN+rVV10", "starting_structure": "a calculated one from the Alexandria database"}, "values": {"filled_shells": {"Pb 6s": {"electrons_per_atom": 1.9, "centre_eV": -5.71, "lower_mark_eV": -7.8, "upper_mark_eV": -0.2}, "Pb 6p": {"electrons_per_atom": 1.3, "centre_eV": null, "lower_mark_eV": null, "upper_mark_eV": -1.2}, "Ga 4s": {"electrons_per_atom": 1.0, "centre_eV": -6.97, "lower_mark_eV": -14.8, "upper_mark_eV": -1.8}, "Ga 4p": {"electrons_per_atom": 1.6, "centre_eV": null, "lower_mark_eV": null, "upper_mark_eV": -1.6}, "Cl 3p": {"electrons_per_atom": 5.4, "centre_eV": -2.57, "lower_mark_eV": -5.2, "upper_mark_eV": -0.8}}, "shares_within_0.3_eV_of_the_valence_band_top_percent": {"Cl 3p": 78, "Pb 6s": 17, "Pb 6p": 3, "the rest": 1}, "shares_within_0.3_eV_of_the_conduction_band_bottom_percent": {"Ga 4s": 47, "Cl 3p": 29, "Ga 4p": 11, "Pb 6p": 2, "the rest": 11}, "shares_of_the_highest_filled_state_percent": {"Cl 3p": 79, "Pb 6s": 16, "Pb 6p": 3, "Ga 4s": 1, "the rest": 1}, "shares_of_the_lowest_empty_state_percent": {"Ga 4s": 46, "Cl 3p": 26, "Ga 4p": 10, "Pb 6p": 5, "the rest": 12}}, "ground_state": {"method": "r²SCAN+rVV10", "program": "our DFT code", "energy_above_hull_meV_per_atom": 87, "magnetic_order": "none"}, "notes_on_the_results": {"notes": ["Part of Pb 6p lies far down, among the s bands, which pull its lower mark down to −13.9 eV, and can pull its centre too, which comes out at −4.04 eV, so neither is given as a value.", "Part of Ga 4p lies far down, among the s bands, which pull its lower mark down to −16.2 eV, and can pull its centre too, which comes out at −6.26 eV, so neither is given as a value."]}, "run_times": {"this_property": ["Our DFT code, r²SCAN+rVV10 single point with density of states (18 atoms, 36 k-points, 441-point k-mesh for the density of states): 36 s on 16 vCPUs (AMD EPYC)."]}}